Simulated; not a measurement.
{"formula": "InP", "space_group": "F-43m", "property": "the elastic constants, and the bulk, shear and Young's moduli", "method": {"name": "small strains, starting from the crystal as relaxed in rVV10", "program": "VASP 6.6.1", "run_in": "rVV10", "as_run": ["VASP strained the relaxed crystal, in rVV10."], "in_general": "The cell is strained slightly along each independent direction, its atoms are relaxed, and the elastic constants are read from the stresses, in the ground state's own method and magnetic order. The moduli are Hill's means for a dense polycrystal at 0 K. They say how a perfect crystal gives at first, and nothing of when it yields or breaks. Our DFT code, VASP or ABINIT gives the forces and stresses, and our own scripts fit the constants to them. Outside our DFT code they also relax the atoms, and they correct VASP's stress for its cutoff."}, "notes": ["VASP strained the relaxed crystal, in rVV10."], "structure": {"cell": {"a": 5.979}, "sites": [["In", "4a", 0, 0, 0], ["P", "4c", 0.25, 0.25, 0.25]], "relaxed_in": "rVV10", "starting_structure": "a measured one from the Crystallography Open Database"}, "values": {"bulk_modulus_in_GPa": 59, "shear_modulus_in_GPa": 30, "Young's_modulus_in_GPa": 76}, "notes_on_the_results": {"notes": ["Elastic constants in GPa (atoms relaxed under strains of about 1%): C₁₁ = 84.4, C₁₂ = 46.0, C₄₄ = 39.4.", "A polycrystal, by Hill's mean: bulk modulus 58.8 GPa, shear modulus 29.5 GPa, Young's modulus 75.9 GPa, Poisson's ratio 0.28."]}, "run_times": {"this_calculation": ["The learned potential PET-OMat, finite-difference Hessian to precondition DFT's relaxation, 2 runs (2 atoms): 11 s each on 4 vCPUs (AMD EPYC).", "VASP, rVV10 relaxation in a fixed cell for the elastic constants, 2 runs (2 atoms, 19×19×19 k-mesh, 2 steps): 2.2 to 4.0 min each on 16 vCPUs.", "Together these used 1.7 vCPU-hours."]}}